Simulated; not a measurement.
{"formula": "K2CrH2F8", "space_group": "P2_1/c", "property": "refractive index and optical absorption", "method": {"name": "r²SCAN+U by independent particles, moved to HSE06's gap, without excitons, local fields, phonons or spin–orbit coupling", "program": "dft", "known_error": "We have no test on magnets, and in our tests on 54 other crystals with direct gaps over 1.2 eV, it missed the refractive index measured below the gap by 3% on average."}, "notes": ["The onsets share the error of HSE06's gap. In our tests on 44 magnetic insulators of 3d metals, HSE06 missed the measured gap, mostly an edge of absorption, by 0.7 eV on average, and was usually too wide.", "The remaining notes are on the crystal's structure and ground state.", "In our tests on five chlorides and bromides, the gap in r²SCAN with a U was up to 1.5 eV too narrow. We have tested no fluoride, whose gap may be several eV too narrow.", "r²SCAN+U can choose the wrong magnetic order, or give one to a crystal that really has none."], "caution": "Some of these results are doubtful; see the notes after them.", "values": {"refractive_index_at_long_wavelengths": 1.46, "electronic_permittivity": 2.13, "refractive_index_at_589_nm": 1.47, "refractive_index_at_589_nm_by_polarisation": {"along b": 1.43, "at 8° from c": 1.49, "nearly perpendicular to the bc plane": 1.51}, "birefringence_at_long_wavelengths": 0.072, "birefringence_at_589_nm": 0.081, "abbe_number": 42, "onset_of_direct_absorption_at_1_per_μm_eV": 3.55, "onset_above_band_gap_eV": 0.07, "onset_of_direct_absorption_at_10_per_μm_eV": 5.25, "direct_absorption_at_589_nm_per_μm": 0, "efficiency_of_an_ideal_solar_cell_0.5_μm_thick_by_direct_absorption_percent": 0.4}, "structure": {"cell": {"a": 5.223, "b": 7.996, "c": 8.448, "beta": 92.1}, "sites": [["K", "4e", 0.4249, 0.1864, 0.7094], ["Cr", "2a", 0, 0, 0], ["H", "4e", 0.1351, 0.6684, 0.0538], ["F", "4e", 0.0916, 0.2258, 0.9632], ["F", "4e", 0.1726, 0.005, 0.1888], ["F", "4e", 0.2973, 0.6087, 0.0623], ["F", "4e", 0.2848, 0.5675, 0.4059]], "relaxed_in": "r²SCAN+U (U = 1 eV on Cr)", "starting_structure": "a calculated one from the Materials Project"}, "ground_state": {"method": "r²SCAN+U", "program": "dft", "energy_above_hull_meV_per_atom": 0, "magnetic_order": "ferromagnetic", "kind_of_order_is_decided_in_this_method": false}, "notes_on_the_results": {"notes": ["Every transition is moved up by 2.02 eV, which makes the least direct gap 3.49 eV, as in HSE06. That is also its band gap.", "The transition across r²SCAN+U's least direct gap, at Γ, is forbidden or nearly so: its Kane energy 2|p|²/m is under 0.01 eV. No transition at that point up to 3.0 eV higher has a mean Kane energy of 1 eV.", "Some polarisation reaches 1 per μm at 3.53 eV, but from 3.67 to 4.97 eV none does, and only at 5.28 eV do they all. The first polarisation lies nearly perpendicular to the bc plane and the last at 4° from c, 89° apart. In between, the strongest absorption falls back to 0.00 per μm, at 3.82 eV.", "Up to 10 eV, the mean ε₂, smoothed, has peaks of 1.3 at 5.5 eV, 1.0 at 7.0 eV, 2.4 at 8.4 eV and 2.5 at 9.6 eV.", "The shift exceeds the gap that it corrects, so the strength of the absorption near the edge is uncertain. Where that absorption is strong, the index is uncertain too, even at long wavelengths. In a magnet one shift for all transitions is crude, and those within an ion's own shell, which colour many such crystals, are missing.", "A weaker band lies below the main absorption, and the onset at 1 per μm may be either's.", "The remaining notes are on the crystal's structure and ground state.", "The magnetic order is undecided, since the lowest states are too close to rank with confidence."]}, "run_times": {"this_property": ["HSE06 single point with band energies (26 atoms, 24 k-points, bands at 4 k-points, spin-polarised): 90 s on 16 vCPUs (AMD EPYC).", "r²SCAN+U single point with independent-particle optics, 2 runs (26 atoms, 128 k-points, spin-polarised): 65 s (1 k-point for the optics, 44 empty bands) and 18 min (87 empty bands) on 16 vCPUs (AMD EPYC).", "Together these used 5.4 vCPU-hours."]}}